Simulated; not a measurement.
{"formula": "Sr3Ga4O9", "space_group": "P-1", "property": "electronic permittivity and Born charges", "method": {"name": "HSE06 perturbation theory, with the ions held, on the structure from r²SCAN", "program": "dft", "known_error": "In our tests of HSE06 on 19 crystals without moments, the electronic permittivity was typically 2% from the measured one, and at worst 35% too low."}, "notes": ["The indices and the reflectance, at normal incidence, hold well below the gap and above the vibrations, and the polarisability is by Clausius and Mossotti's relation. A single permittivity is a mean over directions, and the single index and the reflectance follow from the mean electronic permittivity. The principal indices are listed lowest first, and the birefringence is their spread.", "Tensors have x along a and y in the plane of a and b, and a Born tensor is that of the atom at its site's listed position, with a row for each direction of the field. An element's sites are numbered in the structure's order.", "The structure's stability wasn't tested in HSE06.", "The remaining notes are on the crystal's structure and ground state.", "The gap in r²SCAN is typically 20 to 30% too narrow, by our tests."], "values": {"electronic_permittivity": 2.99, "refractive_index": 1.73, "principal_refractive_indices": [1.719, 1.728, 1.736], "birefringence": 0.017, "reflectance_below_the_gap": 0.071, "electronic_polarisability_Å3_per_formula_unit": 23.0, "electronic_permittivity_tensor": [[2.96, 0.01, 0.01], [0.01, 3.0, -0.02], [0.01, -0.02, 3.0]], "born_charges_e": [{"site": "Sr1", "mean": 2.46, "tensor": [[2.64, -0.15, -0.15], [-0.11, 2.4, 0.11], [-0.23, 0.13, 2.34]]}, {"site": "Sr2", "mean": 2.4, "tensor": [[2.52, -0.04, -0.03], [-0.04, 2.38, 0.05], [-0.03, 0.06, 2.31]]}, {"site": "Sr3", "mean": 2.43, "tensor": [[2.42, 0.23, -0.05], [0.18, 2.29, 0], [0.07, -0.05, 2.56]]}, {"site": "Ga1", "mean": 2.6, "tensor": [[2.52, -0.11, 0.2], [-0.03, 2.48, -0.1], [0.03, 0.04, 2.79]]}, {"site": "Ga2", "mean": 2.61, "tensor": [[2.35, 0, 0.22], [0.03, 2.87, 0.21], [0.1, -0.22, 2.61]]}, {"site": "Ga3", "mean": 2.6, "tensor": [[2.47, 0.03, 0], [0.05, 2.71, -0.45], [0.19, -0.23, 2.62]]}, {"site": "Ga4", "mean": 2.51, "tensor": [[2.22, 0.12, 0.04], [0, 2.65, 0.05], [0.13, 0.12, 2.66]]}, {"site": "O1", "mean": -1.99, "tensor": [[-2.3, 0.15, 0.1], [0.2, -1.73, 0.13], [0.18, 0.06, -1.93]]}, {"site": "O2", "mean": -1.92, "tensor": [[-2.15, 0.01, 0.08], [0, -2.25, 0.16], [0.07, 0.15, -1.36]]}, {"site": "O3", "mean": -1.99, "tensor": [[-1.62, 0.43, -0.18], [0.35, -1.88, 0.12], [-0.17, 0.21, -2.46]]}, {"site": "O4", "mean": -1.95, "tensor": [[-1.92, -0.06, 0.11], [0, -2.21, 0.33], [0.03, 0.3, -1.72]]}, {"site": "O5", "mean": -1.94, "tensor": [[-1.93, -0.14, 0.19], [-0.1, -1.98, -0.06], [0.19, -0.08, -1.9]]}, {"site": "O6", "mean": -1.96, "tensor": [[-1.69, -0.38, -0.26], [-0.38, -1.9, -0.31], [-0.28, -0.23, -2.29]]}, {"site": "O7", "mean": -1.94, "tensor": [[-1.77, 0.22, 0.08], [0.2, -2.29, -0.26], [0.08, -0.24, -1.76]]}, {"site": "O8", "mean": -1.96, "tensor": [[-1.92, -0.1, -0.38], [-0.11, -1.59, 0.05], [-0.47, -0.02, -2.37]]}, {"site": "O9", "mean": -1.96, "tensor": [[-1.83, -0.22, 0.05], [-0.23, -1.95, -0.03], [0.11, 0, -2.1]]}]}, "structure": {"cell": {"a": 6.753, "b": 8.036, "c": 9.719, "alpha": 85.11, "beta": 72.59, "gamma": 74.34}, "sites": [["Sr", "2i", 0.0589, 0.0523, 0.1887], ["Sr", "2i", 0.1852, 0.5687, 0.1771], ["Sr", "2i", 0.3129, 0.2151, 0.4609], ["Ga", "2i", 0.2511, 0.7498, 0.4433], ["Ga", "2i", 0.3356, 0.5515, 0.7335], ["Ga", "2i", 0.3907, 0.1707, 0.8005], ["Ga", "2i", 0.4388, 0.8052, 0.9189], ["O", "2i", 0.0197, 0.8169, 0.3759], ["O", "2i", 0.2063, 0.3733, 0.7627], ["O", "2i", 0.2168, 0.7409, 0.6383], ["O", "2i", 0.2425, 0.0155, 0.8984], ["O", "2i", 0.2921, 0.2426, 0.2028], ["O", "2i", 0.3012, 0.6359, 0.9123], ["O", "2i", 0.377, 0.5223, 0.3711], ["O", "2i", 0.4106, 0.8009, 0.1142], ["O", "2i", 0.4366, 0.8975, 0.3849]], "relaxed_in": "r²SCAN", "starting_structure": "a calculated one from the Materials Project"}, "ground_state": {"method": "r²SCAN", "program": "dft", "energy_above_hull_meV_per_atom": 0, "magnetic_order": "none"}, "notes_on_the_results": {"notes": ["The field's k-mesh was a little too coarse. So the response is corrected by two thirds of the change that r²SCAN shows from that mesh to a converged one, since HSE06's electronic permittivity changed by about that share in our tests. Uncorrected, its mean is 2.97."]}, "run_times": {"this_property": ["HSE06 single point (32 atoms, 8 k-points): 2.3 min on 16 vCPUs (AMD EPYC).", "HSE06 DFPT permittivity and Born charges with their ground state (32 atoms, 8 k-points): 17 min on 16 vCPUs (AMD EPYC).", "r²SCAN DFPT permittivity and Born charges with their ground state, 2 runs (32 atoms): 3.0 min (8 k-points) and 7.9 min (24 k-points, 64-point k-mesh for the field's response in a reduced basis) on 16 vCPUs (Intel Xeon).", "Together these used 8.1 vCPU-hours."]}}